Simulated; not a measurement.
{"title": "GaCl(g) → GaCl*, on H-covered InP(001)-2×2", "sort": "adsorption of a growth species", "process": "epitaxy on InP from the vapour, or its doping, pretreatment or contamination", "equation": "GaCl(g) → GaCl*", "surface": "H-covered InP(001)-2×2: rows of P dimers. One atom of each dimer bears H. In the equation, * marks a group on the surface.", "molecules": ["gallium monochloride"], "series": [{"series": "adsorption of a growth species, as the reaction changes (crystal: InP; face: (001)-2×2; cover: H)", "what_changes": "the reaction", "here": "GaCl(g) → GaCl*"}, {"series": "adsorption of a growth species, as the crystal changes (reaction: GaCl(g) → GaCl*; face: (001)-2×2; cover: H)", "what_changes": "the crystal", "here": "InP"}], "method": {"slab": "The slab has 7 atomic layers, and was built at the bulk's r²SCAN+rVV10 lattice constants. Its lowest two layers are held, as is the underside's ending of H on three dangling bonds in four. The top's reconstruction and cover were chosen, and weren't tested against others. For this record DFT relaxed all but the 28 held atoms of the slab's 72 (In₂₄P₃₂H₁₆), in a periodic cell of 11.77 by 11.77 Å at 90° (1.39 nm²) that is 25 Å high. Any DFT that went into making the slab beforehand, as for its lattice constants, was done in our DFT code, another plane-wave PAW code.", "dft": "Plane-wave PAW DFT in VASP 6.6.1, with a cutoff of 500 eV, a 2×2 mesh of k-points shifted from Γ by 0.5 and 0.5 of a step, Gaussian smearing of 0.02 eV and a dipole correction. Each gas is one molecule in a box, at the same cutoff. The PAW datasets are VASP's Cl_h, Ga_d, H_GW, In_d and P_h, whose projectors are applied in real space on slabs. Structures were converged on r²SCAN+rVV10's own forces, to 0.03 eV/Å unless a doubt says otherwise, by our optimiser, in which a learned potential only chooses the next point. Each energy is then a single point from a fresh start, with its total moment held at a whole number. Where a closed shell on a slab had orbitals that polarise easily, or a narrow gap, a start with opposed moments was tried too, and a triplet if that won, if the gap was narrow or, in r²SCAN+rVV10, if one atom had filled and empty levels close together. A molecule with a small gap was tried at other total moments. Other methods began from r²SCAN+rVV10's moments, and on a slab kept an open shell's total. The lowest state is given, and that search can miss a lower one. The values in HSE06-D3(BJ), rev-vdW-DF2 and RPBE are such single points on r²SCAN+rVV10's structures, and not those methods' own minima or saddles. RPBE has no dispersion term, so can put a state that dispersion binds, as it does a large adsorbed molecule, far too high. Short launches in RPBE start each run, seed its spins, and print the charges of r²SCAN+rVV10's orbitals, which they then hold still. Their energies and forces, of which VASP can warn, aren't used.", "search": "Where a state's sites or forms were searched, that was done with the potential PET-MAD (PET-MAD-S 1.6, learned from r²SCAN without spin), with D3(BJ) added. DFT relaxed the lowest few, and its lowest is given, passing over any that were seen to have split or swapped atoms. A lower form may exist. Further starts, with the atom inside an opened dimer, were built by rule. The potential also began with the molecule inside the surface's bonds, and from the forms that like molecules took on like faces."}, "known_errors": ["This sort of step hasn't been checked against measurements. Where 17 of our saddles' energies from the gas were set against experiments, mostly for small molecules on silicon and metals, r²SCAN+rVV10 was off by 0.38 eV on average (70% of their mean size), and too low in 16. On the same structures the error was 0.30 eV (55%) in rev-vdW-DF2, 0.28 eV (51%) in RPBE. These checks, and any counts of repeated searches, are from calculations in our DFT code, another code. On our DFT code's structures for 81 cases, VASP's barriers and energies differed from that code's by a mean 0.016 eV in r²SCAN+rVV10 (1.4% of their mean size), by 0.009 eV or less in HSE06-D3(BJ) and RPBE (under 1%), and by 0.031 eV in rev-vdW-DF2 (3%). In the 38 quickest of 64 cases that were repeated whole, r²SCAN+rVV10's values differed by a median 0.013 eV (1%). But three of those searches ended with another path or site, and had values up to fourfold, or 1.5 eV, apart.", "In our DFT code, a finer k-mesh moved barriers and reaction energies by under 0.01 eV on average (under 1%), and by 0.17 eV at most.", "Energies are electronic ones, extrapolated to no smearing, with no zero-point, thermal or entropy terms and no spin–orbit coupling. They hold for this slab and coverage, and the slab's size wasn't varied for this case."], "doubts": ["Some of these results are doubtful; see the notes after them."], "values": [{"quantity": "adsorption energy", "definition": "The energy with the molecule in the lowest place that was found, less that of the surface and the molecule apart, so it's negative where it binds. No path from the gas was calculated. Forms in which its metal takes a lattice atom's site, or its ligand passes to the surface, can lie lower, and were passed over. Forms in which it takes a covering atom from the surface, which can lie lower, were passed over.", "eV": {"r²SCAN+rVV10": -1.78, "HSE06-D3(BJ)": -1.82, "rev-vdW-DF2": -1.33, "RPBE": -0.94}, "agreement": "The slab's 3 methods with dispersion agree on the sign, and span 0.49 eV, or 28% of r²SCAN+rVV10's value. RPBE, without dispersion, has the same sign as r²SCAN+rVV10."}], "notes": ["HSE06-D3(BJ)'s exact exchange is on VASP's coarser grid (PRECFOCK = Fast). "], "states": {"about": "All of these are r²SCAN+rVV10's, unless a key names another method. An atom's number is its place in the cell, and a bonded neighbour is any atom within about 1.3 times the sum of the covalent radii, which at a saddle can be a mere contact. A slab's gap and edges are those of the whole thin slab at its k-points, surface states and underside included, so they aren't the material's own. Those points omit Γ, so they can overstate even the slab's gap, and serve only to compare states. Where a molecule has no bound empty level, its LUMO is a state of its box. The dipole is the whole cell's, and is positive where its positive end is on top. Bader's charges are left out where their basins were doubtful, and on a slab with covalent bonds between like atoms, where their signs can mislead. Hirshfeld's are on another scale, and are usually several times smaller. ", "each": [{"state": "the surface", "formula": "In₂₄P₃₂H₁₆", "forms_relaxed_by_dft": 1, "gap_eV": {"r²SCAN+rVV10": 1.46, "HSE06-D3(BJ)": 1.9}, "band_edges_from_the_vacuum_eV": {"r²SCAN+rVV10": {"highest_filled": -5.05, "lowest_empty": -3.59}, "HSE06-D3(BJ)": {"highest_filled": -5.3, "lowest_empty": -3.4}}, "dipole_e_Å": -0.2}, {"state": "GaCl in the gas", "formula": "GaCl", "bonded_neighbours_Å": {"Ga1": "Cl2 2.21", "Cl2": "Ga1 2.21"}, "hirshfeld_charges_e": {"Ga1": 0.28, "Cl2": -0.28}, "homo_lumo_gap_eV": {"r²SCAN+rVV10": 4.63, "HSE06-D3(BJ)": 5.14}}, {"state": "GaCl on the surface", "formula": "GaIn₂₄P₃₂H₁₆Cl", "forms_relaxed_by_dft": 11, "bonded_neighbours_Å": {"Ga73": "Cl74 2.15, P5 2.26, P4 2.32", "Cl74": "Ga73 2.15"}, "hirshfeld_charges_e": {"Ga73": 0.27, "Cl74": -0.21}, "gap_eV": {"r²SCAN+rVV10": 1.62, "HSE06-D3(BJ)": 2.08}, "band_edges_from_the_vacuum_eV": {"r²SCAN+rVV10": {"highest_filled": -5.55, "lowest_empty": -3.93}, "HSE06-D3(BJ)": {"highest_filled": -5.84, "lowest_empty": -3.75}}, "dipole_e_Å": -0.54, "positions_Å": "P4 7.21 4.64 15.60; P5 4.30 7.56 15.95; Ga73 5.78 6.05 16.75; Cl74 6.00 5.79 18.88"}]}, "notes_on_the_results": {"doubts": ["With the molecule on it, the slab's own P4–P5 parted, so the adsorption energy includes that opening."]}, "run_times": ["relaxations with the learned potential PET-MAD and D3(BJ), 2 runs (74 atoms): 135 to 310 s each on 8 vCPUs (AMD EPYC, Intel Xeon).", "r²SCAN+rVV10 relaxation in VASP, with the learned potential PET-MAD choosing the steps, 12 runs (72 to 74 atoms): 674 to 7,298 s each on 32 vCPUs (AMD EPYC, Intel Xeon).", "r²SCAN+rVV10 single point in VASP, after a rough start in RPBE, 12 runs (72 to 74 atoms): 342 to 1,442 s each on 32 vCPUs (AMD EPYC, Intel Xeon).", "rev-vdW-DF2 single point in VASP, after a rough start in RPBE, 2 runs (72 to 74 atoms): 318 to 599 s each on 32 vCPUs (Intel Xeon).", "RPBE single point in VASP, after a rough start in RPBE, 2 runs (72 to 74 atoms): 313 to 315 s each on 32 vCPUs (AMD EPYC).", "HSE06-D3(BJ) single point in VASP, after a rough start in RPBE, 2 runs (72 to 74 atoms): 2,645 to 3,921 s each on 32 vCPUs (AMD EPYC).", "r²SCAN+rVV10 relaxation of a molecule in VASP, with the learned potential PET-MAD choosing the steps (2 atoms): 158 s on 8 vCPUs (AMD EPYC).", "r²SCAN+rVV10 single point of a molecule in VASP, after a rough start in RPBE (2 atoms): 181 s on 8 vCPUs (AMD EPYC).", "rev-vdW-DF2 single point of a molecule in VASP, after a rough start in RPBE (2 atoms): 80 s on 8 vCPUs (AMD EPYC).", "RPBE single point of a molecule in VASP, after a rough start in RPBE (2 atoms): 27 s on 8 vCPUs (AMD EPYC).", "HSE06-D3(BJ) single point of a molecule in VASP, after a rough start in RPBE (2 atoms): 45 s on 8 vCPUs (AMD EPYC)."]}